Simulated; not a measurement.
{"formula": "Rb2VCl5", "space_group": "Fmm2", "property": "altermagnetism and spin splitting", "method": {"name": "r²SCAN+U+rVV10 (U = 1 eV on V)", "program": "dft", "known_error": "Its classing of a given order agreed with a second analysis for all 137 antiferromagnets in our tests, so it is as sure as the calculated order and structure."}, "notes": ["In the calculated order, spins are opposed in all of the V–V pairs at 6.81 Å and in none at 6.96 Å. The real crystal's pattern can be another.", "The remaining notes are on the crystal's structure and ground state.", "In our tests on five chlorides and bromides, the gap in r²SCAN with a U was up to 1.5 eV too narrow.", "r²SCAN+U+rVV10 can choose the wrong magnetic order, or give one to a crystal that really has none."], "caution": "The crystal's structure or ground state is in some doubt; see the notes after the results.", "structure": {"cell": {"a": 10.192, "b": 10.597, "c": 9.04}, "sites": [["Rb", "8b", 0.25, 0.25, 0], ["V", "4a", 0, 0, 0.2107], ["Cl", "4a", 0, 0, 0.9664], ["Cl", "8c", 0, 0.2268, 0.2378], ["Cl", "8d", 0.2167, 0, 0.2811]], "relaxed_in": "r²SCAN+U+rVV10 (U = 1 eV on V)", "starting_structure": "a calculated one from the Alexandria database"}, "values": {"is_altermagnet": false, "largest_spin_moment_within_a_sphere_μB": 1.67}, "ground_state": {"method": "r²SCAN+U+rVV10", "program": "dft", "energy_above_hull_meV_per_atom": 69, "magnetic_order": "antiferromagnetic"}, "notes_on_the_results": {"notes": ["It isn't an altermagnet, since a translation takes one spin's atoms to the other's, which makes the two spins' bands the same at every k-point. None of the orders that were searched is one.", "The remaining notes are on the crystal's structure and ground state.", "The crystal's relaxation moved far from the starting structure."]}}